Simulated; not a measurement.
{"formula": "Ca4IrZn3", "space_group": "Pmm2", "property": "plasma frequency and Fermi velocity", "method": {"name": "r²SCAN", "program": "The DFT code and BoltzTraP2 26.3.1", "known_error": "In our tests on 28 metals, its plasma frequencies missed the measured ones by 13% in the median and were mostly too high, most of all in the magnets Fe and FeSn, at 1.7 and 2.6 times the measured."}, "notes": ["BoltzTraP2 interpolated the bands from 1204 irreducible k-points. The sums over the Fermi surface are at 300 K, without spin–orbit coupling. The plasma frequency is Drude's, unscreened. All electrons are taken to have one mean free path λ, which isn't calculated. Correlations that make electrons heavier are left out."], "structure": {"cell": {"a": 4.23, "b": 4.296, "c": 11.007}, "sites": [["Ca", "1a", 0, 0, 0], ["Ca", "1b", 0, 0.5, 0.3106], ["Ca", "1c", 0.5, 0, 0.5385], ["Ca", "1d", 0.5, 0.5, 0.8027], ["Ir", "1a", 0, 0, 0.723], ["Zn", "1b", 0, 0.5, 0.6078], ["Zn", "1c", 0.5, 0, 0.2246], ["Zn", "1d", 0.5, 0.5, 0.1015]], "relaxed_in": "r²SCAN", "starting_structure": "a calculated one from the Alexandria database"}, "values": {"plasma_frequency_eV": 3.52, "rms_fermi_velocity_1e5_m_per_s": 4.63, "resistivity_times_mean_free_path_1e-16_ohm_m2": 20.2, "lowest_plasma_frequency_eV": 2.38, "highest_plasma_frequency_eV": 4.59, "resistivity_times_mean_free_path_along_best_axis_1e-16_ohm_m2": 13.4, "resistivity_times_mean_free_path_along_worst_axis_1e-16_ohm_m2": 34.6}, "ground_state": {"method": "r²SCAN", "program": "dft", "energy_above_hull_meV_per_atom": 26, "magnetic_order": "none"}, "notes_on_the_results": {"notes": ["The plasma frequency is 4.59 eV along b, 3.24 along a and 2.38 along c, with a root mean square of 3.52. On their own k-mesh, these sums have 0.55 states per eV and atom at the Fermi level.", "The resistivity times λ is 13.4 × 10⁻¹⁶ Ω m² along b, 22.0 along a and 34.6 along c, with a harmonic mean of 20.2."]}, "run_times": {"this_property": ["r²SCAN single point with band energies (8 atoms, 240 k-points, bands at 82 k-points): 34 s on 4 vCPUs (AMD EPYC).", "r²SCAN single point with band energies, 6 runs (8 atoms, 240 k-points): from 12 s (bands at 180 k-points) to 35 s (bands at 1,204 k-points) on 16 vCPUs (AMD EPYC), summing to 2.1 min.", "BoltzTraP2, band interpolation and Boltzmann transport, 4 runs (8 atoms, 6 bands): from 5 s (82 irreducible k-points) to 13 s (1,204 irreducible k-points) on 4 vCPUs (AMD EPYC), summing to 31 s.", "Together these used 37 vCPU-minutes."]}}